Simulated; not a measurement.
{"reaction": "Hf(NMe2)3(OEt) → Hf(NMe2)3(OH) + C2H4", "what": "Loss of an alkene from OEt in tris(dimethylamido)(ethoxo)hafnium, in the gas", "ligands": {"NMe2": "dimethylamido", "OEt": "ethoxo", "OH": "hydroxo"}, "about": "Each species is calculated as one uncharged molecule in vacuum, in its lowest form found, whatever its form in a real solid, liquid or vapour. Molecules are chosen to fill series, and some have never been made.", "series": ["Loss of an alkene from OEt in M(NMe2)3(OEt), in the gas", "Loss of an alkene from X in Hf(NMe2)3X, in the gas", "Loss of an alkene from OEt in Hf(OEt)Z3, in the gas"], "method": {"program": "The DFT code, in Gaussian basis sets, with all electrons and scalar relativity (X2C).", "structures": "Shapes, conformers and spins were searched with the learned potential OrbMol-v2. The lowest few of each spin were then relaxed in PBE0-D3(BJ), which also gave the harmonic vibrations. That used x2c-TZVPPall on C and H, and the energies' basis on other atoms.", "energies": "Single points on those structures, each with a search for lower electronic states, in x2c-TZVPPall (quadruple zeta from K on) with added diffuse functions, and with no counterpoise correction. Open shells are unrestricted, and so is a singlet where that lowers it. Each species has the spin that is lowest in ωB97M-V, which is the main method. ωB97M(2) is a double hybrid.", "CCSD(T)": "On restricted Hartree–Fock orbitals, in x2c-TZVPPall, plus MP2's change on going to x2c-QZVPPall with added diffuse functions. Hf to Hg instead have cc-pwCVTZ-PP and cc-pwCVQZ-PP, with core potentials. The valence is correlated, with any shells just under it, and the rest is frozen. It isn't extrapolated to a complete basis.", "thermal_terms": "An ideal gas at 1 bar, of rigid rotors with PBE0-D3(BJ)'s unscaled harmonic vibrations. The entropy of modes under about 100 cm⁻¹ is damped by Grimme's formula. Only one conformer counts, so entropies and free energies of floppy molecules are rough. All the methods share these terms, and the spin–orbit shift.", "charges_and_bond_orders": "Intrinsic charges and spin populations come from the DFT code's own form of intrinsic atomic orbitals, and bond orders are Wiberg–Mayer indices in similar orbitals.", "spin_orbit_coupling": "Its shift is that of self-consistent two-component PBE0, in a triple-zeta basis with spin–orbit core potentials on heavy atoms. A light degenerate radical has its first-order lowering instead, and a free F, Cl or Br atom has its hydride's shift plus that lowering (an atom's from the DFT code's built-in PBE atom)."}, "check_against_measurements": "This kind of step is unchecked, as the check had no such case. On 16 measured enthalpies of reductive elimination (of H2, CH4, SiH4 or a halogen, mostly from groups 13 and 14), ωB97M-V is off by a mean of 11 kJ/mol (3.7%), and passes the marks that were set beforehand.", "check_of_the_search": "Of 139 random reactions that were searched again, with 2.5 times the effort and other random starts, 0 of 263 species and 2 of 32 saddles came out over 4 kJ/mol lower. The largest fall in a barrier was 41 kJ/mol (13%). The reaction enthalpies moved by a mean of 0.1 kJ/mol (0.04%). That leaves out 1 whose repeat hadn't ended.", "products_less_reactants": {"enthalpy_at_298_K_kJ_per_mol": {"ωB97M-V": 62.0, "PBE0-D3(BJ)": 76.4, "r²SCAN-D4": 69.1, "ωB97M(2)": 65.4, "CCSD(T)": 59.8}, "agreement": "The 5 values agree on its sign. They span 17 kJ/mol, or 27% of ωB97M-V's.", "its_parts_kJ_per_mol": {"ωB97M-V electronic energy": 75.4, "spin–orbit shift": 0.0, "PBE0-D3(BJ) zero-point energy": -16.9, "heating to 298 K": 3.6}, "PBE0-D3(BJ)_entropy_at_298_K_J_per_mol_K": 161, "ωB97M-V_Gibbs_energy_at_1_bar_kJ_per_mol": {"298 K": 14, "500 K": -22, "700 K": -58}, "D3(BJ)_dispersion's_part_of_PBE0's_value_kJ_per_mol": 10.2}, "barrier": {"path": "One step, in the reactant's spin, in which a hydrogen moves from the alkyl group's second carbon to the ligand's donor atom, whose bond to that group breaks. No other mechanism was searched, and one may be faster.", "search": "It's the lowest found in 48 tries with the learned potential OrbMol-v2, refined in PBE0-D3(BJ). It was followed downhill to both sides in PBE0-D3(BJ) too.", "check_against_measurements": "This kind of step is unchecked, as the check had no such case. A check on 9 measured activation energies (of β-hydride elimination from alkyls of B, Al and Ga, and of the decay of SiH4, Si2H6 and GeH4) missed its marks, as only 5 gave a saddle in PBE0. With ωB97M-V added for such saddles, 9 of the same cases give one, and ωB97M-V is off by a mean of 10 kJ/mol (6.3%), and most on Si2H6, whose saddle lies under its products. Its changes between like molecules are 83% off, and too few are clear for a verdict.", "from_the_separate_reactants_to_the_saddle_without_tunnelling": {"enthalpy_at_298_K_kJ_per_mol": {"ωB97M-V": 276.9, "PBE0-D3(BJ)": 273.0, "r²SCAN-D4": 259.5, "ωB97M(2)": 276.6, "CCSD(T)": 280.2}, "agreement": "The 5 values agree on its sign. They span 21 kJ/mol, or 7% of ωB97M-V's.", "its_parts_kJ_per_mol": {"ωB97M-V electronic energy": 298.6, "spin–orbit shift": -0.1, "PBE0-D3(BJ) zero-point energy": -21.8, "heating to 298 K": 0.2}, "PBE0-D3(BJ)_entropy_at_298_K_J_per_mol_K": -7, "ωB97M-V_Gibbs_energy_at_1_bar_kJ_per_mol": {"298 K": 279, "500 K": 280, "700 K": 280}, "D3(BJ)_dispersion's_part_of_PBE0's_value_kJ_per_mol": -1.3}, "saddle_in_PBE0-D3(BJ)": {"imaginary_wavenumber_cm⁻¹": 1912, "breaking": [{"bond": "C–H", "length_Å": 1.458, "order": 0.37}, {"bond": "O–C", "length_Å": 1.796, "order": 0.53}], "forming": [{"bond": "O–H", "length_Å": 1.207, "order": 0.41}], "moving_hydrogen's_intrinsic_charge_e": 0.34, "centre's_intrinsic_charge_e": 1.41, "atoms_Å": "Hf 0.000 0.000 0.000; C 1.121 -2.408 -1.257; N 1.302 -1.544 -0.114; C 2.424 -1.924 0.701; H 0.924 -3.448 -0.958; H 0.268 -2.083 -1.867; H 2.000 -2.412 -1.916; H 2.531 -1.242 1.546; H 3.365 -1.908 0.132; H 2.307 -2.941 1.103; C -0.126 1.462 2.794; N 0.528 1.211 1.537; C 1.734 1.990 1.378; H -0.402 2.522 2.906; H 0.519 1.206 3.646; H -1.038 0.868 2.876; H 2.477 1.757 2.154; H 2.207 1.793 0.409; H 1.537 3.071 1.427; C -2.322 -2.033 0.662; N -1.866 -0.698 0.375; C -2.952 0.247 0.282; H -1.478 -2.723 0.715; H -3.013 -2.404 -0.109; H -2.855 -2.082 1.622; H -2.580 1.255 0.062; H -3.518 0.313 1.223; H -3.663 -0.014 -0.514; C 0.926 3.030 -2.769; C -0.223 2.847 -1.960; O 0.055 1.098 -1.660; H 1.773 3.555 -2.342; H 0.788 3.139 -3.837; H 0.880 1.631 -2.363; H -0.234 3.207 -0.936; H -1.204 2.769 -2.413"}}, "rates": {"method": "Transition-state theory for this one path, with no tunnelling or recrossing. It's capped where the step or its reverse would outrun the collisions of hard spheres 5 Å across. It's the forward rate alone, in the high-pressure limit, so a small molecule at a reactor's pressure can be far slower, and a surface far faster. The rates aren't checked against measurements, and an error of 10 kJ/mol changes one 8-fold at 300 °C. The methods share their entropies, whose error can be tenfold too, and isn't in the spread.", "200 °C": {"log10_of_the_rate_per_s": {"ωB97M-V": -17.9, "PBE0-D3(BJ)": -17.5, "r²SCAN-D4": -16.0, "ωB97M(2)": -17.9, "CCSD(T)": -18.3}, "spread_across_methods_in_powers_of_ten": 2.3, "in_ωB97M-V": {"set_by": "the saddle", "ΔH_kJ_per_mol": 278, "log10_of_the_prefactor_of_exp(−ΔH/RT)_per_s": 12.8}}, "300 °C": {"log10_of_the_rate_per_s": {"ωB97M-V": -12.4, "PBE0-D3(BJ)": -12.1, "r²SCAN-D4": -10.9, "ωB97M(2)": -12.4, "CCSD(T)": -12.7}, "spread_across_methods_in_powers_of_ten": 1.9, "in_ωB97M-V": {"set_by": "the saddle", "ΔH_kJ_per_mol": 278, "log10_of_the_prefactor_of_exp(−ΔH/RT)_per_s": 12.9}}, "400 °C": {"log10_of_the_rate_per_s": {"ωB97M-V": -8.6, "PBE0-D3(BJ)": -8.3, "r²SCAN-D4": -7.2, "ωB97M(2)": -8.6, "CCSD(T)": -8.8}, "spread_across_methods_in_powers_of_ten": 1.6, "in_ωB97M-V": {"set_by": "the saddle", "ΔH_kJ_per_mol": 279, "log10_of_the_prefactor_of_exp(−ΔH/RT)_per_s": 13.0}}}, "species": [{"species": "Hf(NMe2)3(OEt)", "name": "tris(dimethylamido)(ethoxo)hafnium", "formula": "C8H23HfN3O", "spin": "singlet", "starts_relaxed": {"by the learned potential": 40, "by DFT, until clearly higher": 2}, "in_PBE0-D3(BJ)": {"bonds_to_the_centre": [{"ligand": "NMe2", "count": 3, "distances_Å": {"Hf–N": 2.032}, "bond_order": 0.95, "relaxed_force_constant_N_per_m": 303, "ligand's_intrinsic_charge_e": -0.35}, {"ligand": "OEt", "count": 1, "distances_Å": {"Hf–O": 1.931}, "bond_order": 0.96, "relaxed_force_constant_N_per_m": 353, "ligand's_intrinsic_charge_e": -0.39}], "angles_degrees": {"N–Hf–N": [106, 107, 108], "N–Hf–O": [111, 112]}, "centre's_charge_e": {"intrinsic": 1.41, "Bader": 2.5}, "dipole_moment_D": 0.55, "highest_filled_level_eV": -5.85, "orbital_gap_eV": 5.55, "zero_point_energy_kJ_per_mol": 822.6, "entropy_at_298_K_J_per_mol_K": 643, "strongest_harmonic_infrared_bands_[cm⁻¹,km/mol]": [[991, 375], [1222, 559], [1291, 141], [2964, 693], [2998, 395]], "atoms_Å": "Hf 0.000 0.000 0.000; C 1.077 -2.346 -1.487; N 1.326 -1.500 -0.346; C 2.545 -1.848 0.335; H 0.980 -3.403 -1.199; H 0.143 -2.066 -1.989; H 1.880 -2.281 -2.236; H 2.710 -1.185 1.186; H 3.421 -1.773 -0.327; H 2.518 -2.881 0.714; C 0.319 1.090 2.932; N 0.742 1.075 1.556; C 1.800 2.021 1.300; H -0.040 2.084 3.238; H 1.141 0.822 3.611; H -0.492 0.377 3.091; H 2.700 1.797 1.891; H 2.094 2.008 0.245; H 1.499 3.052 1.540; C -2.986 -0.114 0.510; N -1.751 -0.857 0.584; C -1.957 -2.205 1.048; H -2.814 0.899 0.134; H -3.465 -0.020 1.496; H -3.713 -0.592 -0.162; H -1.012 -2.751 1.075; H -2.649 -2.760 0.397; H -2.385 -2.225 2.061; C 0.982 1.162 -3.618; C -0.138 1.750 -2.785; O -0.257 1.114 -1.556; H 1.936 1.254 -3.095; H 1.063 1.678 -4.577; H 0.801 0.103 -3.811; H 0.042 2.821 -2.623; H -1.087 1.668 -3.328"}}, {"species": "Hf(NMe2)3(OH)", "name": "tris(dimethylamido)(hydroxo)hafnium", "formula": "C6H19HfN3O", "spin": "singlet", "starts_relaxed": {"by the learned potential": 32, "by DFT, until clearly higher": 2}, "in_PBE0-D3(BJ)": {"bonds_to_the_centre": [{"ligand": "NMe2", "count": 3, "distances_Å": {"Hf–N": 2.029}, "bond_order": 0.97, "relaxed_force_constant_N_per_m": 310, "ligand's_intrinsic_charge_e": -0.33}, {"ligand": "OH", "count": 1, "distances_Å": {"Hf–O": 1.945}, "bond_order": 0.96, "relaxed_force_constant_N_per_m": 287, "ligand's_intrinsic_charge_e": -0.42}], "angles_degrees": {"N–Hf–N": [106, 107, 108], "N–Hf–O": [111, 114]}, "centre's_charge_e": {"intrinsic": 1.44, "Bader": 2.51}, "dipole_moment_D": 0.73, "highest_filled_level_eV": -5.86, "orbital_gap_eV": 5.53, "zero_point_energy_kJ_per_mol": 671.5, "entropy_at_298_K_J_per_mol_K": 585, "strongest_harmonic_infrared_bands_[cm⁻¹,km/mol]": [[991, 384], [1292, 152], [2965, 686], [2998, 293], [4026, 160]], "atoms_Å": "Hf 0.000 0.000 0.000; C 2.378 0.902 1.611; N 1.035 1.252 1.215; C 0.592 2.480 1.823; H 2.690 -0.043 1.156; H 3.106 1.668 1.304; H 2.467 0.783 2.701; H 0.613 2.422 2.922; H -0.431 2.710 1.521; H 1.228 3.329 1.534; C -2.790 -0.034 1.165; N -1.967 0.499 0.106; C -2.717 1.335 -0.795; H -2.210 -0.686 1.826; H -3.627 -0.630 0.773; H -3.221 0.764 1.787; H -3.150 2.205 -0.277; H -2.077 1.710 -1.596; H -3.553 0.790 -1.258; C 1.541 1.397 -2.384; N 0.604 0.424 -1.889; C 0.042 -0.384 -2.945; H 1.068 2.088 -3.098; H 2.384 0.922 -2.908; H 1.946 1.989 -1.562; H -0.671 -1.115 -2.546; H -0.503 0.225 -3.681; H 0.813 -0.947 -3.491; O 0.277 -1.854 0.518; H 0.541 -2.751 0.349"}}, {"species": "C2H4", "name": "ethylene", "formula": "C2H4", "smiles": "C=C", "spin": "singlet"}], "run_times": ["search over shapes, conformers and spins, with the learned potential OrbMol-v2, 3 runs (6 to 36 atoms): 14 to 449 s each on 4 vCPUs (AMD EPYC).", "PBE0-D3(BJ) relaxations and vibrations, in the DFT code, 2 runs (30 to 36 atoms): 435 to 1,172 s each on 16 vCPUs (AMD EPYC).", "single points in four functionals, with PBE0's charges and bond orders, in the DFT code, 3 runs (30 to 36 atoms): 138 to 299 s each on 16 vCPUs (AMD EPYC).", "PBE0-D3(BJ) relaxations and vibrations, in the DFT code (6 atoms): 10 s on 4 vCPUs (AMD EPYC).", "single points in four functionals, with PBE0's charges and bond orders, in the DFT code (6 atoms): 17 s on 4 vCPUs (AMD EPYC).", "PBE0 single points without and with spin–orbit coupling, in the DFT code, 2 runs (36 atoms): 51 s each on 16 vCPUs (AMD EPYC).", "CCSD(T) in a triple-zeta basis, and MP2 in a quadruple-zeta one, in the DFT code, 3 runs (30 to 36 atoms): 64 to 84 s each on one H200.", "PBE0 single points without and with spin–orbit coupling, in the DFT code (30 atoms): 16 s on 8 vCPUs (AMD EPYC).", "PBE0 single points without and with spin–orbit coupling, in the DFT code (6 atoms): 3 s on 4 vCPUs (AMD EPYC).", "CCSD(T) in a triple-zeta basis, and MP2 in a quadruple-zeta one, in the DFT code (6 atoms): 5 s on 4 vCPUs (AMD EPYC).", "search for the saddle point, with the learned potential OrbMol-v2 (36 atoms): 1,783 s on 4 vCPUs (AMD EPYC).", "PBE0-D3(BJ) saddle search and vibrations, in the DFT code (36 atoms): 1,724 s on 16 vCPUs (AMD EPYC)."]}